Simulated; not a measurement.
{"formula": "La3Co2Ge4", "space_group": "C2/m", "property": "relaxed structure and formation energy", "method": {"name": "r²SCAN", "program": "dft", "known_error": "On magnetic metals in our tests, it missed measured formation enthalpies by 0.08 eV per atom and volumes by 2% on average. Its competing phases and elements may have used any of our builds. Put on one zero, their energies agreed within 0.13 meV per atom in nine of ten, but about one magnetic run in fifty ended in another state."}, "notes": ["A learned potential took the relaxation's first steps, and DFT finished it. No distortion of lower symmetry was looked for, except any that an order of spins or orbitals brings, so the crystal may be unstable against one.", "The hull is built from a list of measured and predicted phases of these elements, in the same method. Most of those were relaxed by a learned potential and then loosely by DFT, which in a few left the potential's cell as it was.", "In our tests the cohesive energies of 22 transition metals missed by 0.4 eV per atom on average, and a compound carries its elements' errors in proportion.", "The states at the Fermi level are averaged over about 0.1 eV.", "A label such as La1 counts that element's sites, in the structure's order.", "The formation energy is relative to double hcp La, ferromagnetic fcc Co (lower in r²SCAN than its usual form) and diamond Ge.", "Our list of phases has no other structure of this formula, so none was compared.", "r²SCAN puts the magnetic metals Cr, Fe and Co too low in energy beside many of their compounds, so one that has been made can seem unstable, most of all where that element is among its competing phases. In our tests, the formation energies of CoSb, Co₂P, Zr₂Co, HfCo₂, FeGe, FeSi and Cr₃Si lay about 0.1 to 0.2 eV per atom above measured ones, but those of Pt's alloys with Cr or Fe (CrPt₃, FePt, FePt₃ and Fe₃Pt) lay about as far below.", "r²SCAN can give a metal moments that are too large, or that the real one lacks, and can choose the wrong order."], "caution": "Some of these results are doubtful; see the notes after them.", "structure": {"cell": {"a": 11.51, "b": 4.247, "c": 8.381, "beta": 108.71}, "sites": [["La", "2a", 0, 0, 0], ["La", "4i", 0.3855, 0, 0.3177], ["Co", "4i", 0.302, 0, 0.6392], ["Ge", "4i", 0.1169, 0, 0.3946], ["Ge", "4i", 0.2844, 0, 0.9208]], "relaxed_in": "r²SCAN", "before_relaxation": {"source": "a calculated one from the Alexandria database", "space_group": "C2/m", "cell": {"a": 11.502, "b": 4.23, "c": 8.308, "beta": 108.23}, "sites": [["La", "2a", 0, 0, 0], ["La", "4i", 0.3887, 0, 0.3152], ["Co", "4i", 0.2994, 0, 0.6309], ["Ge", "4i", 0.1164, 0, 0.3949], ["Ge", "4i", 0.2857, 0, 0.9181]]}}, "values": {"formation_energy_eV_per_atom": -0.683, "energy_above_hull_meV_per_atom": 34, "cohesive_energy_eV_per_atom": 4.77, "band_gap_eV": 0.0, "states_at_fermi_level_per_eV_per_atom": 0.52, "unenhanced_sommerfeld_coefficient_mJ_per_K2_per_mol_of_atoms": 1.23, "density_g_per_cm3": 7.06, "volume_Å3_per_atom": 21.56, "magnetic_order": "antiferromagnetic", "kind_of_order_is_decided_in_this_method": true, "net_moment_μB_per_formula_unit": 0.0, "dimensions_of_bonding": 3, "is_polar": false, "nearest_neighbours_Å": {"Co–Ge": 2.37, "La–Co": 3.13, "La–Ge": 3.13}, "neighbours": {"La1": "8 Ge (2 at 3.15, 4 at 3.17 and 2 at 3.54 Å), 4 Co at 3.80 Å and 4 La at 3.95 Å", "La2": "4 Co (2 at 3.13, 1 at 3.14 and 1 at 3.50 Å), 8 Ge at 3.13 to 3.35 Å and 3 La (1 at 3.33 and 2 at 3.95 Å)", "Co": "4 Ge (2 at 2.37, 1 at 2.43 and 1 at 2.44 Å), 2 Co at 3.10 Å and 4 La (2 at 3.13, 1 at 3.14 and 1 at 3.50 Å)", "Ge1": "3 Co (2 at 2.37 and 1 at 2.44 Å) and 6 La at 3.15 to 3.35 Å", "Ge2": "1 Co at 2.43 Å, 2 Ge at 2.75 Å and 6 La at 3.13 to 3.54 Å"}, "lowest_mixture_of_other_formulas": [{"formula": "LaCo2Ge2", "space_group": "I4/mmm", "share_of_atoms": 0.556, "formation_energy_eV_per_atom": -0.537, "structure_is_from": "the Materials Project"}, {"formula": "LaGe", "space_group": "Cmcm", "share_of_atoms": 0.444, "formation_energy_eV_per_atom": -0.942, "structure_is_from": "the Materials Project"}], "energy_above_that_mixture_meV_per_atom": 34}, "notes_on_the_results": {"notes": ["The relaxed crystal is itself among the listed phases, one built by analogy.", "A non-collinear magnetic order, of which none was calculated, is likely to be lower.", "In its magnetic order, a distortion strains the crystal by up to 0.3% and shifts atoms by up to 0.02 Å, which is averaged out in the structure that is given."]}, "run_times": {"relaxation_and_ground_state": ["The learned potential PET-OMat, first guess at the structure, which DFT may not use (9 atoms): 6 s on 4 vCPUs (Intel Xeon).", "r²SCAN single point, 2 runs (9 atoms): 12 s (192 k-points, light settings) and 24 s (60 k-points, spin-polarised) on 4 vCPUs (AMD EPYC).", "r²SCAN single point, 19 runs (spin-polarised): from 10 s (9 atoms, 192 k-points, light settings) to 76 s (18 atoms, 288 k-points) on 16 vCPUs (AMD EPYC), summing to 7.5 min.", "r²SCAN relaxation, 3 runs (spin-polarised): from 47 s (9 atoms, 240 k-points, 9 steps) to 68 s (18 atoms, 120 k-points, 6 steps) on 16 vCPUs (AMD EPYC), summing to 3.0 min.", "r²SCAN single point with band energies (18 atoms, 288 k-points, bands at 357 k-points, spin-polarised): 3.0 min on 16 vCPUs (AMD EPYC).", "Together these used 3.6 vCPU-hours."]}}